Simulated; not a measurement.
{"formula": "Sr5O4", "space_group": "I4/m", "property": "refractive index and optical absorption", "method": {"name": "r²SCAN by independent particles, moved to HSE06's gap, without excitons, local fields, phonons or spin–orbit coupling", "program": "dft", "known_error": "In our tests on 54 crystals with direct gaps over 1.2 eV, it missed the refractive index measured below the gap by 3% on average, while Abbe numbers were about a quarter too high, and absorption near the edge was often only half the measured."}, "notes": ["Coordinates of k are in the reciprocal axes of the conventional cell."], "caution": "The crystal's structure or ground state is in some doubt; see the notes after the results.", "values": {"refractive_index_at_long_wavelengths": 2.3, "electronic_permittivity": 5.31, "refractive_index_at_589_nm": 2.7, "refractive_index_at_589_nm_by_polarisation": {"across c": 2.07, "along c": 3.96}, "birefringence_at_long_wavelengths": 0.171, "birefringence_at_589_nm": 1.892, "abbe_number": null, "onset_of_direct_absorption_at_1_per_μm_eV": 1.46, "onset_above_band_gap_eV": 0.9, "onset_of_direct_absorption_at_10_per_μm_eV": 1.54, "direct_absorption_at_589_nm_per_μm": 34, "efficiency_of_an_ideal_solar_cell_0.5_μm_thick_by_direct_absorption_percent": 7.7}, "structure": {"cell": {"a": 8.327, "c": 5.234}, "sites": [["Sr", "2a", 0, 0, 0], ["Sr", "8h", 0.1888, 0.3902, 0], ["O", "8h", 0.1012, 0.6986, 0]], "relaxed_in": "r²SCAN", "starting_structure": "a calculated one from the Alexandria database"}, "ground_state": {"method": "r²SCAN", "program": "dft", "energy_above_hull_meV_per_atom": 94, "magnetic_order": "none"}, "notes_on_the_results": {"notes": ["Every transition is moved up by 0.44 eV, which makes the least direct gap 1.46 eV, as in HSE06. The band gap in HSE06 is 0.56 eV, and without phonons nothing is absorbed between the two.", "The transition across r²SCAN's least direct gap, at a point near k = (0.5, 0.5, 0.45), is weak: its Kane energy 2|p|²/m is 0.25 eV, as a mean over polarisations (0.37 across c and 0.00 along c). The first transition at that point whose mean Kane energy is 1 eV or more lies 0.59 eV higher. But absorption is strong just above that gap, so the transition across the least direct gap doesn't describe the edge.", "The polarisations' onsets lie close together: their spread, from where one reaches 1 per μm to where all do, is 0.06 eV.", "Up to 8 eV, the mean ε₂, smoothed by 0.1 eV, has peaks of 3.1 at 1.6 eV, 8.0 at 2.1 eV, 3.6 at 3.3 eV and 3.7 at 7.2 eV.", "Light of 589 nm lies above the direct gap, so the index there is the real part of a complex one, which we haven't tested and which can change fast with the wavelength. The mean index doesn't rise from 656 nm to 486, where it is 2.70 and 1.72, so it has no Abbe number.", "The mean indices, the absorption, its onsets and the efficiency are from n and k averaged over the three principal polarisations, whose permittivities are the eigenvalues of the complex tensor. The electronic permittivity is the mean of those eigenvalues in the static limit, and so needn't be the mean index squared. At 589 nm the three polarisations have indices of 2.07, 2.07 and 3.96, and coefficients 4πk/λ of 11, 11 and 79 per μm. Where the polarisations differ much, a real film or powder can be far from their mean, depending on its grains' size and orientation.", "Sunlight (AM1.5G) offers 64.2 mA/cm² above the band gap of 0.56 eV, of which a film 500 nm thick on a mirror, with no reflection at its front, absorbs 30.2 by direct transitions. With only the radiative loss of a perfect absorber with that gap, a film's efficiency would be 7.7%. With so indirect a gap a real film also absorbs with a phonon's help, as silicon does, and could be far more efficient.", "The onsets share the error of HSE06's gap. In our tests on 27 semiconductors to which it gave under 1 eV, HSE06 missed the measured gap by 0.2 eV on average.", "The remaining notes are on the crystal's structure and ground state.", "In r²SCAN, a gap as narrow as this crystal's is often half the real one, or less."]}, "run_times": {"this_property": ["HSE06 single point with band energies (9 atoms, 5×5×5 k-mesh, bands at 7 k-points): 24 s on 16 vCPUs (AMD EPYC).", "r²SCAN single point with independent-particle optics, 2 runs (9 atoms, 320 k-points): 15 s (1 k-point for the optics, 39 empty bands) and 6.8 min (61 empty bands, k·p interpolation between the k-points) on 4 vCPUs (AMD EPYC).", "Together these used 35 vCPU-minutes."]}}